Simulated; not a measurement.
{"material": "ZrO2 with Nd on 12.5% of the cation sites and compensating vacancies on 3.12% of the O sites, stress-free", "series": ["ZrO2 with 4 X on cation sites and 2 anion vacancies, in a cell of 32 formula units, stress-free: the element X changes", "Fluorite oxides with 4 Nd on cation sites and 2 anion vacancies, in a cell of 32 formula units, stress-free: the host changes", "ZrO2 with 2n Nd on cation sites and n anion vacancies, in a cell of 32 formula units, stress-free: the number n changes"], "method": "Plane-wave PAW DFT in our DFT code, with static nuclei, in a neutral periodic cell of 32 formula units, Zr28Nd4O62. Structures were searched with the learned potential PET-MAD, which also proposed the steps, and relaxed on r²SCAN+rVV10's forces at the k-point (¼, ¼, ¼). Values in r²SCAN, PBEsol and LDA are each relaxed again in that functional, on its own lattice, and HSE06's are single points on the r²SCAN+rVV10 structures. Energies, gaps and charges are taken on four k-points that include Γ, after a search for lower electronic states, which also tries spin in the main method, and in the others if the gap is narrow. A gap is between the last filled and the first empty level there, a defect's included. The smooth cutoff is centred at 570 eV, or 510 eV in HSE06. The cell's edges are free and its angles held. The polar phase's long axis is a, its polar and spacer layers alternate along b, and its polar axis is c. Space groups are those of the pure oxides. The starting state was tested for a plateau by relaxing its atoms further, towards 0.001 eV/Å, and then its cell if they moved, and any fall of over 0.5 meV per formula unit was kept. The reversed states and any minimum on a route weren't tested so. The cations are in one fixed quasi-random arrangement. The 4f shell of Nd is held in the core. Coordinations are Hoppe's effective ones, with their weighted bond lengths. The dopants' and vacancies' sites aren't searched again in the reversed state, so it can differ in energy. Uniform reversal is a climbing elastic band on which the rows of anions along c are held in step, as is the ions' net shift along a and b. The atoms are otherwise free. A barrier is its top over the starting state. That top wasn't tested for a second unstable direction, so a lower way may lie beside it. The polarisation is half the charge that a reversal moves along c, by Berry phases. Those phases, and the images' and the reversed state's energies, are at (¼, ¼, ¼). The steepest slope is the field along c at which the band's own path would run downhill throughout. Nothing is relaxed in a field, so it only estimates the intrinsic coercive field. Real films switch by nuclei and moving walls, at lower fields.", "known_errors": ["The checks against measurements give mean differences, for r²SCAN+rVV10 unless another method is named. Our marks were set beforehand. A value's is in brackets, and changes between compositions or stresses have to be within 50% of their size, with 80% going the right way.", "The polarisation by the tetragonal route, against spontaneous ones inferred from Y-doped HfO2 films: 12% off on 3 values (mark 20%). This met our marks.", "That polarisation, against √3 times the remanent one of (111) HfO2 films with Ce, Y or Zr: 2.1 times as large on 5 values (mark 20%); the changes are 46% off; 2 of 2 go the right way. This missed our marks. A remanent value counts only the part of a film that is polar and switches.", "The steepest slope of a uniform reversal's energy against its polarisation, on the route where it's least, against the coercive fields along c of (111) HfO2 films with Ce, Y or Zr: 7.7 times as large on 5 values (mark 50%). This missed our marks. Films switch by nuclei and moving walls.", "Barriers have no measured values. Other dopants weren't checked, nor the effects of vacancies or strain.", "VASP's r²SCAN+rVV10 differs by 4% on 22 barriers (of 74 meV per formula unit on average).", "In undoped crystals, on 24 barriers (of 106 meV per formula unit on average), the differences from the RPA are 5% for r²SCAN+rVV10, 7% for r²SCAN, 5% for PBEsol, 9% for LDA and 12% for HSE06.", "The free path is searched twice, the second time harder, and the lower sound one is kept. ", "Our DFT code warns that the Berry phases' mesh is coarse, but 2×2×4 k-points changed 15 polarisations by 0.3% at most.", "Another quasi-random arrangement of the dopants changed 48 uniform barriers by 11% on average, and 37 meV per formula unit at most."], "doubts": ["Some of these results are doubtful; see the notes after them."], "starting_state": {"r²SCAN+rVV10": {"a_b_c_A": [5.257, 5.133, 5.175], "volume_per_cation_site_A3": 34.91, "by_element": {"Nd": {"coordination": 7.3, "bond_A": 2.389, "bader_charge_e": 2.21}, "Zr": {"coordination": 6.5, "bond_A": 2.145, "bader_charge_e": 2.68}, "O": {"coordination": 3.3, "bond_A": 2.161, "bader_charge_e": -1.35}}, "mean_anion_shifts_from_fluorite_A": {"tetragonal_along_a": 0.257, "polar_along_c": 0.174, "antipolar_along_c": 0.159}}, "gap_eV": {"r²SCAN+rVV10": 4.09, "HSE06": 5.2}}, "uniform_reversal": {"by the tetragonal structure": {"motion": "The threefold oxygens go back through their fluorite sites, and the same layers end polar.", "no_band_to_a_reversed_state": "In r²SCAN+rVV10 the reversed state relaxed to a structure nearer to the tetragonal phase. It ended 0.24 Å rms from the pure tetragonal phase, with 1 atom over 0.7 Å from its sites, and 18% of the way to the polar phase.", "r²SCAN+rVV10": {"tetragonal_minimum": "a distorted one, in which only 67% of the Hf and Zr that could have eight bonds keep them", "anions'_mean_travel_against_the_cations_A": 0.13, "effective_charge_of_an_anion_over_that_travel_e": -1.99, "images": {"charge_switched_uC_per_cm2": [0.0, 3.4, 7.9, 11.6, 16.2, 20.5, 23.0], "energy_meV_per_formula_unit": [0.0, 2.5, 5.5, 3.3, -4.9, -15.4, -19.5], "largest_force_left_eV_per_A": 0.05}}, "top": {"r²SCAN+rVV10": {"a_b_c_A": [5.234, 5.141, 5.175], "volume_per_cation_site_A3": 34.82, "by_element": {"Nd": {"coordination": 7.5, "bond_A": 2.391, "bader_charge_e": 2.22}, "Zr": {"coordination": 6.4, "bond_A": 2.144, "bader_charge_e": 2.68}, "O": {"coordination": 3.3, "bond_A": 2.162, "bader_charge_e": -1.35}}, "mean_anion_shifts_from_fluorite_A": {"tetragonal_along_a": 0.222, "polar_along_c": 0.124, "antipolar_along_c": 0.094}}, "gap_eV": {"r²SCAN+rVV10": 4.2, "HSE06": 5.29}}}, "with the layers changing roles": {"motion": "The spacer layers turn polar as the polar ones turn into spacers. Halfway is the Pbcn structure, or the tetragonal one where the antipolar shift vanishes.", "no_band_to_a_reversed_state": "In r²SCAN+rVV10 the reversed state relaxed to a structure nearer to the tetragonal phase. It ended 0.24 Å rms from the pure tetragonal phase, with 1 atom over 0.7 Å from its sites, and 18% of the way to the polar phase."}, "across the cation planes": {"motion": "The threefold oxygens go on through a plane of cations, by the Pbcm structure. That moves charge the opposite way to the other two routes.", "no_band_to_a_reversed_state": "In r²SCAN+rVV10 the reversed state relaxed to a structure nearer to the tetragonal phase. It ended 0.40 Å rms from the pure tetragonal phase, with 5 atoms over 0.7 Å from its sites, and 27% of the way to the antipolar phase."}}, "notes_on_the_results": {"doubts": ["The cell that is listed as the polar phase is strongly distorted, and lies 41% of the way to the tetragonal phase. The other energies count from it.", "In LDA, the polar phase relaxed to a structure nearer to the cubic phase. It ended 0.22 Å rms from the pure cubic phase, with 0 atoms over 0.7 Å from its sites, and 14% of the way to the polar phase."]}, "run_times": ["tighter r²SCAN+rVV10 relaxations of the phases in our DFT code, 12 runs (94 atoms): 65 to 258 s each on 8 vCPUs (AMD EPYC, Intel Xeon).", "one route's r²SCAN+rVV10 relaxations and elastic bands in our DFT code, with starts and steps from PET-MAD, 3 runs (94 atoms): 349 to 1,230 s each on 8 vCPUs (AMD EPYC).", "r²SCAN+rVV10 single points in our DFT code, with a search for lower electronic states and Bader charges (94 atoms): 452 s on 16 vCPUs (AMD EPYC).", "the phases, bands and saddle relaxed again in r²SCAN, in our DFT code, with steps from PET-MAD (94 atoms): 250 s on 8 vCPUs (AMD EPYC).", "tighter r²SCAN relaxations of the phases in our DFT code (94 atoms): 378 s on 8 vCPUs (Intel Xeon).", "r²SCAN single points in our DFT code, with a search for lower electronic states (94 atoms): 140 s on 16 vCPUs (AMD EPYC).", "the phases, bands and saddle relaxed again in PBEsol, in our DFT code, with steps from PET-MAD (94 atoms): 283 s on 8 vCPUs (AMD EPYC).", "tighter PBEsol relaxations of the phases in our DFT code (94 atoms): 122 s on 8 vCPUs (AMD EPYC).", "PBEsol single points in our DFT code, with a search for lower electronic states (94 atoms): 83 s on 16 vCPUs (AMD EPYC).", "the phases, bands and saddle relaxed again in LDA, in our DFT code, with steps from PET-MAD (94 atoms): 281 s on 8 vCPUs (AMD EPYC).", "tighter LDA relaxations of the phases in our DFT code (94 atoms): 141 s on 8 vCPUs (Intel Xeon).", "LDA single points in our DFT code, with a search for lower electronic states (94 atoms): 33 s on 16 vCPUs (AMD EPYC).", "HSE06 single points in our DFT code, with a search for lower electronic states (94 atoms): 37 s on one H200.", "r²SCAN+rVV10 single points in our DFT code, with a search for lower electronic states and Berry phases (94 atoms): 146 s on 16 vCPUs (AMD EPYC).", "r²SCAN+rVV10 single points in our DFT code, with a search for lower electronic states, 2 runs (94 atoms): 97 to 166 s each on 16 vCPUs (AMD EPYC, Intel Xeon)."]}